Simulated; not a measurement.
{"formula": "Pd6Au5Ge", "space_group": "Immm", "property": "orbital make-up of the electronic states", "method": {"name": "r²SCAN, with Löwdin's projections of the states", "program": "our DFT code", "known_error": "In our tests on 61 crystals, our DFT code and VASP agreed within 0.05 eV on a centre and 1 point on a share nine times in ten, but another choice of orbitals often changes a share by 10 to 60% of itself, and typically moves a centre by 0.1 eV, or by 0.3 for an early metal's d and 0.7 for a metal's p."}, "notes": ["Our DFT code projects the states on free atoms' orbitals, made orthogonal by Löwdin's method, and our own script averages over energy, so counts and shares are approximate.", "A shell's centre is the mean energy of the middle 80% of its filled states, over all its element's atoms, and its marks are the means around their 10% and 90% points. Its count includes its share of the bonds, so a formally empty shell has one too.", "Energies are from the Fermi level, and states are counted down to −12 eV, or −17 for Ge 4s and Ge 4p. A shell may have gaps between its marks, so its centre is a mean and needn't be a level. Weight in a distant band can pull a mark far out, and the centre too.", "Densities of states are of both spins, and are converged to about 5%, except beside narrow peaks and in dips. Those at the Fermi level are averaged over about 0.1 eV, so beside a steep edge they take in its tail.", "The rest of the states lies in shells that aren't named, such as most elements' outer s, or in no orbital, as between the atoms. Most metals' empty p shells aren't projected on, so their neighbours' counts and shares take in part of that weight.", "These states are calculated without spin–orbit coupling, which would split Au 5d."], "values": {"filled_shells": {"Pd 4d": {"electrons_per_atom": 9.4, "centre_eV": -2.57, "lower_mark_eV": -5.2, "upper_mark_eV": -1.0}, "Au 5d": {"electrons_per_atom": 9.7, "centre_eV": -3.95, "lower_mark_eV": -5.6, "upper_mark_eV": -1.5}, "Ge 4s": {"electrons_per_atom": 1.4, "centre_eV": -9.4, "lower_mark_eV": -10.4, "upper_mark_eV": -2.7}, "Ge 4p": {"electrons_per_atom": 2.6, "centre_eV": -4.48, "lower_mark_eV": -6.4, "upper_mark_eV": -1.3}}, "states_at_the_fermi_level_per_eV_per_atom": 0.25, "mean_states_per_eV_per_atom_in_ranges_from_the_fermi_level": {"−1.5 to 0 eV": 1.2, "−0.3 to 0 eV": 0.28, "0 to 0.3 eV": 0.26, "0 to 1.5 eV": 0.3}, "shares_at_the_fermi_level_percent": {"Pd 4d": 41, "Au 5d": 15, "Ge 4p": 11, "Ge 4s": 2, "the rest": 31}, "states_at_the_fermi_level_per_eV_per_atom_of_its_element": {"Pd 4d": 0.21, "Au 5d": 0.091, "Ge 4s": 0.066, "Ge 4p": 0.33}}, "structure": {"cell": {"a": 4.35, "b": 6.964, "c": 12.706}, "sites": [["Pd", "4g", 0, 0.2905, 0], ["Pd", "8l", 0, 0.2249, 0.3461], ["Au", "2b", 0, 0.5, 0.5], ["Au", "4i", 0, 0, 0.1563], ["Au", "4j", 0.5, 0, 0.3087], ["Ge", "2c", 0.5, 0.5, 0]], "relaxed_in": "r²SCAN", "starting_structure": "a calculated one from the Alexandria database"}, "ground_state": {"method": "r²SCAN", "program": "our DFT code", "energy_above_hull_meV_per_atom": 0, "magnetic_order": "none"}, "notes_on_the_results": {"notes": ["Within 1.5 eV of the Fermi level the density of states, per eV and atom and averaged over about 0.1 eV, is highest (2.33) at −1.45 eV. Within 1.5 eV of the Fermi level it is lowest (0.25) at +0.35 eV."]}, "run_times": {"this_property": ["Our DFT code, r²SCAN single point with density of states (12 atoms, 9×9×9 k-mesh, 16×16×16 k-mesh for the density of states): 55 s on 16 vCPUs (AMD EPYC)."]}}